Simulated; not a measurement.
{"material": "amorphous Si₅₄Mg₄₀B₆ oxynitride with 35% N", "nominal_atomic_percent": {"B": 2.57, "Mg": 17.12, "N": 20.02, "O": 37.18, "Si": 23.11}, "how_its_cells_were_made": "The learned potential PET-MAD-S 1.6 cooled 6 melts of about 99 atoms (starting temperature 3700 to 4300 K) at 100 to 120 K/ps, with its pressure corrected to DFT's, to 45% of their starting temperature, and then to 300 K in a few ps. VASP, in r²SCAN+rVV10 without spin, then relaxed each glass's atoms and volume at 0 K. Springs kept the hot anions from pairing. So fast a quench leaves more disorder than a real glass has, and the composition may really crystallise or unmix.", "cell": "Number 2 of 6. One cell's values scatter about the glass's.", "atoms_in_the_cell": {"B": 3, "Mg": 16, "N": 19, "O": 36, "Si": 22}, "structure": {"method": "A learned potential's quench, last relaxed in r²SCAN+rVV10 by our DFT code.", "cubic_cell_side_angstrom": 10.349, "positions_angstrom": {"B": [[0.21, 10.15, 5.86], [7.25, 1.85, 2.81], [9.8, 9.3, 3.77]], "Mg": [[7.03, 2.55, 10.13], [0.97, 10.1, 8.84], [0.1, 2.46, 6.92], [2.16, 4.44, 7.34], [1.03, 9.63, 1.8], [4.22, 4.78, 2.8], [3.95, 8.95, 9.36], [9.34, 4.46, 9.24], [1.24, 4.45, 3.72], [5.4, 5.03, 6.34], [8.91, 3.92, 1.7], [8.42, 0.2, 7.51], [3.69, 9.51, 4.19], [0.95, 6.97, 9.88], [9.32, 1.6, 4.0], [6.93, 9.26, 9.59]], "N": [[6.14, 8.33, 3.15], [6.28, 3.35, 8.39], [10.14, 8.96, 5.17], [4.67, 5.37, 9.26], [6.59, 1.79, 1.56], [6.28, 3.36, 5.6], [7.37, 4.83, 10.32], [7.49, 0.69, 3.69], [6.61, 0.89, 7.12], [5.36, 9.51, 0.59], [5.97, 5.43, 3.97], [7.93, 3.11, 3.25], [9.25, 6.57, 9.58], [2.69, 5.96, 3.55], [5.41, 8.73, 7.8], [1.04, 7.28, 1.57], [8.05, 8.51, 7.92], [4.25, 6.97, 1.49], [9.78, 6.58, 6.74]], "O": [[1.09, 4.78, 9.28], [2.19, 1.01, 2.04], [4.36, 7.48, 4.92], [3.48, 5.31, 6.18], [6.92, 7.52, 0.56], [9.24, 8.39, 2.89], [7.89, 0.61, 9.63], [3.13, 3.22, 3.23], [2.9, 4.97, 0.84], [2.1, 2.44, 6.97], [9.73, 0.9, 5.89], [2.57, 10.33, 9.9], [2.85, 7.31, 9.62], [4.26, 1.65, 0.59], [0.75, 2.51, 3.86], [1.89, 7.37, 5.76], [6.64, 6.05, 7.72], [0.67, 4.41, 5.84], [5.4, 9.85, 5.2], [10.31, 0.07, 3.27], [2.59, 8.75, 2.9], [9.15, 2.73, 0.05], [0.41, 8.35, 8.47], [1.91, 2.58, 10.29], [9.15, 3.88, 7.42], [0.05, 6.46, 4.05], [6.82, 7.49, 5.65], [8.83, 6.06, 1.85], [0.01, 0.15, 0.34], [10.02, 1.2, 8.41], [0.54, 4.25, 1.62], [8.44, 4.92, 5.07], [1.4, 10.25, 6.63], [2.74, 0.95, 4.69], [3.89, 0.46, 7.05], [4.89, 0.28, 2.94]], "Si": [[9.39, 7.52, 8.17], [2.58, 1.06, 6.34], [5.34, 0.7, 1.39], [1.57, 4.12, 0.38], [2.19, 1.95, 3.43], [2.61, 7.21, 2.38], [6.44, 2.53, 6.99], [6.24, 10.0, 3.77], [5.4, 10.14, 6.84], [6.69, 7.68, 7.28], [5.92, 7.09, 4.33], [9.53, 4.95, 6.26], [5.61, 8.09, 1.51], [8.04, 6.32, 0.38], [0.28, 7.34, 5.47], [2.71, 1.3, 0.49], [10.02, 7.0, 2.53], [3.77, 6.15, 10.34], [6.22, 4.92, 9.03], [7.15, 4.15, 4.38], [3.08, 6.46, 5.11], [9.38, 1.18, 9.95]]}}, "density": {"method": "The volume that VASP's r²SCAN+rVV10 gave after the learned potential's quench.", "known_error": "It was 4% from the measured density (root mean square) in 45 oxide glasses and dense films.", "g_per_cm3": 2.82}, "thermal_conductivity": {"method": "Calculated by the harmonic theory of Allen and Feldman, in r²SCAN+rVV10 without spin, by our plane-wave PAW DFT code. That relaxed the cell's atoms again at its volume, to 0.003 eV/Å, and found its force constants by perturbation theory, at 500 eV and Γ. They were interpolated to 4×4×4 wavevectors, with the long-ranged forces of the Born charges. A mode's diffusivity sums its couplings to the others by the heat flux, and we gave that sum's delta function a Gaussian's standard deviation of 1.6 meV, which is four spacings of the lower half of the modes. The modes have Bose–Einstein statistics, and the structure is frozen at every temperature. Anharmonicity, the long free paths of sound waves, any electrons' heat and a film's interfaces are left out.", "known_error": "It usually reads low, and it failed its check on films. For about 55 bulk oxide glasses at room temperature, it gave a median 0.8 of the measured value, and 0.65 to 1.1 for eight in ten. About a quarter of those were measured as diffusivities, which we multiplied by our own heat capacities. For 19 oxide and nitride films the median was 0.8 too, but that range was 0.5 to 1.6, and it predicted the changes between one laboratory's films no better than assuming none. In–Zn and In–Ga–Zn oxides read 0.45 to 0.75, and no oxide of Hf or Zr could be checked. Other temperatures are nearly unchecked, and the cold values can be much lower still, as Si₃N₄'s was at 100 K.", "at_300_k_w_per_m_k": 1.13, "along_x_y_and_z_at_300_k_w_per_m_k": [1.11, 1.26, 1.03], "by_temperature_w_per_m_k": {"100 K": 0.486, "150 K": 0.736, "200 K": 0.914, "250 K": 1.04, "300 K": 1.13, "400 K": 1.25, "500 K": 1.33, "600 K": 1.37}}, "dielectric_response": {"method": "Perturbation theory in r²SCAN+rVV10 by our DFT code, on a shifted 2×2×2 mesh, with the ions' part from the harmonic modes at Γ. One soft mode can dominate that part in a cell.", "known_error": "These weren't themselves checked against measurements. In 356 oxide cells both constants were a median 2% above those of a method in VASP, whose static constant erred by about 25% against measured oxides. That one was 1.6 to 1.8 times too high for five of nine films with much La or Zr, and only 0.4 to 0.6 of the four highest measured constants, those of Nb₂O₅, SrTa₂O₆, LaLuO₃ and a bismuth borate.", "electronic_dielectric_constant": 3.04, "static_dielectric_constant": 7.8, "mean_born_charges_e": {"B": 1.98, "Mg": 2.06, "N": -2.18, "O": -1.83, "Si": 3.11}}, "run_times": ["r²SCAN+rVV10 relaxation, perturbation theory with a field and Allen–Feldman sums in our DFT code (96 atoms): 373 s on 16 vCPUs (AMD EPYC)."]}